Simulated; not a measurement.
{"formula": "Na3SnAs3", "space_group": "Cm", "property": "relaxed structure and formation energy", "method": {"name": "r²SCAN+rVV10", "program": "dft"}, "notes": ["A learned potential took the relaxation's first steps, and DFT finished it. No distortion of lower symmetry was looked for, except any that an order of spins or orbitals brings, so the crystal may be unstable against one.", "The values with spin–orbit coupling rest on a further run, with no atom moved. All the others leave it out.", "The hull is built from a list of measured and predicted phases of these elements, in the same method. Most of those were relaxed by a learned potential and then loosely by DFT, which in a few left the potential's cell as it was.", "A label such as Na1 counts that element's sites, in the structure's order.", "The formation energy is relative to bcc Na, grey Sn and grey As.", "Our list of phases has no other structure of this formula, so none was compared."], "caution": "Some of these results are doubtful; see the notes after them.", "structure": {"cell": {"a": 15.422, "b": 3.804, "c": 6.042, "beta": 94.72}, "sites": [["Na", "2a", 0, 0, 0], ["Na", "2a", 0.2814, 0, 0.7578], ["Na", "2a", 0.576, 0, 0.5151], ["Sn", "2a", 0.1999, 0, 0.2634], ["As", "2a", 0.3761, 0, 0.2459], ["As", "2a", 0.6547, 0, 0.9754], ["As", "2a", 0.9176, 0, 0.503]], "relaxed_in": "r²SCAN+rVV10", "before_relaxation": {"source": "a guess, made by putting other elements into a structure that a learned potential had relaxed, and scaling its cell", "space_group": "Cm", "cell": {"a": 15.636, "b": 4.033, "c": 5.97, "beta": 92.86}, "sites": [["Na", "2a", 0, 0, 0], ["Na", "2a", 0.2761, 0, 0.7358], ["Na", "2a", 0.573, 0, 0.4814], ["Sn", "2a", 0.1936, 0, 0.2533], ["As", "2a", 0.3704, 0, 0.223], ["As", "2a", 0.6508, 0, 0.9604], ["As", "2a", 0.9156, 0, 0.512]]}}, "values": {"formation_energy_eV_per_atom": -0.424, "energy_above_hull_meV_per_atom": 49, "cohesive_energy_eV_per_atom": 2.72, "band_gap_eV": 0.0, "states_at_fermi_level_per_eV_per_atom": 0.06, "unenhanced_sommerfeld_coefficient_mJ_per_K2_per_mol_of_atoms": 0.14, "density_g_per_cm3": 3.88, "volume_Å3_per_atom": 25.23, "magnetic_order": "none", "formation_energy_with_spin_orbit_eV_per_atom": -0.423, "band_gap_with_spin_orbit_eV": 0.0, "states_at_fermi_level_with_spin_orbit_per_eV_per_atom": 0.06, "dimensions_of_bonding": 3, "is_polar": true, "nearest_neighbours_Å": {"As–As": 2.51, "Sn–As": 2.63, "Na–As": 2.94}, "neighbours": {"Na1": "6 As at 3.06 to 3.39 Å and 1 Sn at 3.35 Å", "Na2": "5 As (2 at 3.10, 1 at 3.18 and 2 at 3.31 Å) and 1 Sn at 3.14 Å [1 more As at 3.53 Å]", "Na3": "4 As (1 at 2.94, 2 at 3.09 and 1 at 3.37 Å) and 2 Sn at 3.17 Å [NaAs₄, all to one side, with angles of 45, 76, 107 and 138°; 1 more As at 3.57 Å]", "Sn": "3 As (2 at 2.63 and 1 at 2.73 Å) and 5 Na at 3.14 to 3.40 Å", "As1": "2 As at 2.51 Å, 1 Sn at 2.73 Å and 4 Na (2 at 3.15, 1 at 3.18 and 1 at 3.37 Å)", "As2": "2 Sn at 2.63 Å (93° apart) and 5 Na (1 at 2.94, 2 at 3.06 and 2 at 3.10 Å)", "As3": "2 As at 2.51 Å (99° apart) and 6 Na at 3.09 to 3.39 Å"}, "shortest_distances_of_other_pairs_Å": {"Na–Na": 3.75, "Sn–Sn": 3.8}, "lowest_mixture_of_other_formulas": [{"formula": "Na2SnAs2", "space_group": "I4_1/acd", "share_of_atoms": 0.714, "formation_energy_eV_per_atom": -0.458, "structure_is_from": "the Materials Project"}, {"formula": "NaAs", "space_group": "P2_1/c", "share_of_atoms": 0.286, "formation_energy_eV_per_atom": -0.509, "structure_is_from": "the Materials Project"}], "energy_above_that_mixture_meV_per_atom": 49}, "notes_on_the_results": {"notes": ["The states at the Fermi level are averaged over about 0.1 eV. Its bands overlap so little that this average may be what gives it most of them, so they and the Sommerfeld coefficient are only rough.", "Through its 6 As, Na1 shares edges with 9 Na and 1 Sn, and corners with 6 Na (Na–As–Na 134 to 157°) and 4 Sn. Through its 5 As, Na2 shares a face with 1 Sn, edges with 6 Na, and corners with 9 Na (Na–As–Na 80 to 157°) and 2 Sn. Through its 4 As, Na3 shares edges with 5 Na, and corners with 7 Na (Na–As–Na 76 to 151°) and 3 Sn. Through its 3 As, Sn shares a face with 1 Na, an edge with 1 Na, and corners with 9 Na and 2 Sn (Sn–As–Sn 93°).", "No moments survive from a start with parallel spins.", "It has no gap, as the valence and conduction bands overlap, by at least 0.19 eV.", "With spin–orbit coupling it has no gap, as the valence and conduction bands overlap by at least 0.21 eV. Without it there is none, as they overlap by at least 0.19 eV. The two overlaps come from different k-points, so a change in them needn't all be the coupling's.", "Its bands, in r²SCAN+rVV10, touch or overlap only slightly, and that functional can close a real gap."], "on_the_method": {"known_error": "On compounds with a large volume per atom in our tests, it missed measured formation enthalpies by 0.06 eV per atom and volumes by 1.7% on average. Its competing phases and elements may have used any of our builds. Put on one zero, their energies agreed within 0.13 meV per atom in nine of ten, but about one magnetic run in fifty ended in another state."}}, "run_times": {"relaxation_and_ground_state": ["The learned potential PET-MAD, first guess at the structure, which DFT may not use (7 atoms): 22 s on 4 vCPUs (Intel Xeon).", "r²SCAN+rVV10 single point, 4 runs (7 atoms): from 9 s (80 k-points, light settings) to 32 s (240 k-points) on 4 vCPUs (Intel Xeon), summing to 82 s.", "r²SCAN+rVV10 single point (7 atoms, 560 k-points): 5 s on 16 vCPUs (AMD EPYC).", "r²SCAN+rVV10 relaxation (7 atoms, 135 k-points, 7 steps): 15 s on 16 vCPUs (Intel Xeon).", "r²SCAN+rVV10 single point with band energies, 4 runs (7 atoms, 288 k-points): from 4 s (bands at 26 k-points) to 30 s (bands at 333 k-points) on 16 vCPUs, summing to 58 s.", "r²SCAN+rVV10 single point with density of states (7 atoms, 135 k-points, 1,080-point k-mesh for the density of states): 9 s on 16 vCPUs (AMD EPYC).", "r²SCAN+rVV10+SOC single point with density of states (7 atoms, 135 k-points, 1,080-point k-mesh for the density of states): 2.9 min on 16 vCPUs (Intel Xeon).", "r²SCAN+rVV10+SOC single point with band energies (7 atoms, 135 k-points, bands at 14 k-points): 13 s on 16 vCPUs (Intel Xeon).", "Together these used 80 vCPU-minutes."]}}